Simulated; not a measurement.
{"material": "W on InGaP₂(110)", "family": "semiconductors under one contact", "design": {"semiconductor": "InGaP2", "face": "(110)", "contact": "W"}, "name": "W on InGaP₂(110)", "semiconductor": "InGaP2", "semiconductor_face": "(110)", "contact": "W", "contact_structure": "bcc", "contact_space_group": "Im-3m", "spin": "none, so any magnetic order is left out", "terminating_element": null, "segregated_element": null, "method": "Periodic cells of alternating semiconductor and contact, each with two interfaces and its own orientation of the contact, which takes the strain. The learned potential PET-MAD chose each cell's endings and arrangement. Our DFT code then relaxed all but the semiconductor's middle in r²SCAN (PAW, 480 eV). A barrier joins r²SCAN's Fermi level to the bulk's HSE06 band edges through the electrostatic potential in that middle, with spin–orbit coupling in the valence edge. It and the interface energy are means of the cell's two interfaces. The interface energy is against the bulk semiconductor and the strained contact, whose strain energy is the learned potential's, at the chemical potentials given, which are in the middle of any range that is left free, and against the pure element for any added atoms. That with no reservoir has each cell at the potentials that favour it least, of those that the two crystals allow with the difference between the two mixed elements held as given. A relaxation has settled once its forces are under 0.12 eV/Å and the next step promises under 0.03 eV, or once they are under 0.35 eV/Å and two steps have gained under 0.03 eV.", "check_against_measurements": {"summary": "The calculated electron barriers were compared with 84 published values, for cleanly laid metals and a few silicides on 16 semiconductors, and their difference between two semiconductors under one contact was 0.42 eV off (root mean square), or 0.38 eV without two partly finished cases. Diamond, SiC, GaN and ZnO were then set aside, as their barriers had been 0.6 to 1.2 eV off in separate checks of changing the contact, and on the other eleven it was 0.30 eV off, against 0.58 eV for predicting none, with barriers that were 0.16 eV too low on average, and nearly 0.4 eV on ZnS, ZnTe and CdTe. The difference between two contacts on one III–V crystal was worse than predicting none, and so was that between two nitrides or other such compounds on Si or Ge. On Ge, counting a later comparison, six of the seven contacts that were calculated under 0.35 eV measure 0.49 to 0.60. The ordered alloys, InAs, GaSb, AlSb, AlP, BP, BAs, BeTe, CdSe, the polar faces of CdS, compound contacts on any of these but Si and Ge, hole barriers, interface energies and the effect of changing the face are unchecked.", "properties": {"electron barrier": {"bar": "missed, with an error in a change of 0.42 eV, against a bar of 0.40 and 1.50 for predicting no change, once two partly finished cases are counted", "least_change_taken_as_resolved": "0.45 eV"}}, "failed": {"a barrier's change between two contacts on one III–V crystal": "an error in a change of 0.22 eV, against a bar of 0.40 and 0.17 for predicting no change", "a barrier's change between two nitrides or other such compounds on Si or Ge": "an error in a change of 0.36 eV, against a bar of 0.40 and 0.26 for predicting no change"}}, "notes": ["every interface is clean and at 0 K; the search lets the outer 3 to 4 Å of each crystal mix, which for a reactive metal can take up most or all of the contact, as that may be only 11 Å thick", "the search is short and can miss the lowest arrangement, and the barriers have no image lowering or band bending", "the k-mesh is shifted to leave out the zone's centre, so states at a band's very edge aren't sampled; a negative barrier means that the Fermi level lies in the band, and its size is rough", "VASP supplied the band edges' small steps from the k-mesh to the true extrema, and the spin–orbit shift", "the two mixed elements' chemical potentials differ as the energies of formation of InP and GaP do, or as nearly as the contact allows", "InGaP₂ is an ordered crystal, which stands for the alloy with equal parts"], "caution": "Some of these results are doubtful; see the notes after them.", "electron_barrier_eV": 0.68, "hole_barrier_eV": 1.05, "hse06_band_gap_eV": 1.73, "interface_energy_J_per_m2": 1.56, "interface_energy_with_no_reservoir_J_per_m2": 1.68, "values_are": "means over the cells", "cells_without_a_result": 0, "barrier_standard_error_eV": 0.12, "barrier_standard_error_is": "from these cells' scatter", "chemical_potentials_against_the_elements_eV": {"In": -0.35, "Ga": -0.64, "P": -0.35, "W": 0.0}, "cells": [{"contact_face": "(100)", "contact_strains_percent": [3.8, -2.5], "area_angstrom2": 91.5, "formula": "Ga23In21P51W72", "electron_barrier_eV": 0.95, "hole_barrier_eV": 0.78, "interface_energy_J_per_m2": 1.47, "depth_of_the_deepest_atom_whose_bonding_differs_from_the_bulks_angstrom": 3.9, "k_mesh": [4, 2, 1], "largest_force_eV_per_angstrom": 0.075, "relaxation_settled": true, "thickest_mixed_layer_angstrom": 0.0, "contact_atoms": 72, "contact_atoms_over_3.6_angstrom_from_the_semiconductors": 39, "structure_from_the_learned_potential": {"lattice_angstrom": [[4.002, 5.714, 0.0], [-12.006, 5.714, 0.0], [-6.07, 1.858, 35.604]], "species": ["W", "W", "W", "W", "W", "W", "W", "W", "W", "W", "W", "W", "W", "W", "W", "W", "W", "W", "W", "W", "W", "W", "W", "W", "W", "W", "W", "P", "P", "P", "P", "P", "In", "P", "P", "Ga", "Ga", "Ga", "In", "In", "In", "P", "In", "P", "P", "P", "Ga", "P", "Ga", "P", "Ga", "P", "Ga", "P", "P", "In", "P", "In", "P", "In", "P", "In", "Ga", "P", "Ga", "P", "Ga", "P", "Ga", "P", "P", "In", "P", "In", "P", "In", "P", "In", "Ga", "P", "Ga", "P", "Ga", "P", "Ga", "P", "P", "In", "P", "In", "P", "In", "P", "In", "Ga", "P", "Ga", "P", "Ga", "P", "Ga", "P", "P", "P", "P", "P", "In", "In", "In", "In", "Ga", "Ga", "Ga", "Ga", "P", "P", "P", "P", "P", "P", "P", "P", "W", "W", "W", "W", "W", "W", "W", "W", "W", "W", "W", "W", "W", "W", "W", "W", "W", "W", "W", "W", "W", "W", "W", "W", "W", "W", "W", "W", "W", "W", "W", "W", "W", "W", "W", "W", "W", "W", "W", "W", "W", "W", "W", "W", "W"], "cartesian_positions_angstrom": [[-3.616, 4.128, -15.446], [-6.712, 4.776, -15.435], [-0.506, 3.48, -15.444], [-3.16, 7.315, -15.437], [-6.277, 7.948, -15.428], [-0.057, 6.663, -15.435], [3.058, 6.019, -15.423], [-9.4, 8.56, -15.416], [-9.831, 5.403, -15.413], [-2.293, 2.2, -13.906], [-1.828, 5.385, -13.902], [1.293, 4.741, -13.872], [-7.611, 9.846, -13.857], [-4.468, 9.26, -13.856], [-4.921, 6.052, -13.856], [-8.053, 6.675, -13.81], [-5.407, 2.862, -13.815], [0.8, 1.567, -13.814], [-3.563, 4.056, -12.32], [-0.581, 3.489, -12.327], [-6.245, 7.984, -12.308], [-3.185, 7.246, -12.313], [-6.66, 4.899, -12.281], [0.043, 6.606, -12.275], [-9.482, 8.545, -12.253], [-9.853, 5.475, -12.208], [2.994, 6.028, -12.21], [-7.632, 9.738, -11.294], [-4.369, 9.185, -11.31], [-1.834, 5.427, -11.266], [1.209, 4.665, -11.193], [-2.206, 2.2, -10.946], [-5.336, 2.712, -10.535], [-6.179, 6.774, -10.185], [-9.841, 7.136, -10.184], [-4.296, 5.376, -10.119], [-11.929, 5.981, -9.812], [-8.129, 5.577, -9.755], [-1.936, 2.865, -8.141], [-6.087, 8.441, -8.09], [1.905, 2.984, -7.952], [-0.03, 4.549, -8.098], [-1.951, 8.594, -7.906], [-7.984, 10.151, -7.989], [-3.941, 4.456, -7.94], [-8.072, 4.266, -7.859], [-8.004, 5.714, -6.003], [-6.003, 7.021, -6.003], [-4.002, 5.714, -6.003], [-2.001, 7.021, -6.003], [4.002, 5.714, -6.003], [-10.005, 7.021, -6.003], [0.0, 5.714, -6.003], [-2.001, 1.308, -6.003], [-8.004, 4.406, -4.002], [-6.003, 8.57, -4.002], [-4.002, 4.406, -4.002], [-6.003, 2.857, -4.002], [-8.004, 10.119, -4.002], [2.001, 2.857, -4.002], [0.0, 4.406, -4.002], [-2.001, 2.857, -4.002], [-8.004, 5.714, -2.001], [-6.003, 7.021, -2.001], [-4.002, 5.714, -2.001], [-2.001, 7.021, -2.001], [4.002, 5.714, -2.001], [-10.005, 7.021, -2.001], [0.0, 5.714, -2.001], [-2.001, 1.308, -2.001], [-8.004, 4.406, 0.0], [-6.003, 8.57, 0.0], [-4.002, 4.406, 0.0], [-6.003, 2.857, 0.0], [-8.004, 10.119, 0.0], [2.001, 2.857, 0.0], [0.0, 4.406, 0.0], [-2.001, 2.857, 0.0], [-8.004, 5.714, 2.001], [-6.003, 7.021, 2.001], [-4.002, 5.714, 2.001], [-2.001, 7.021, 2.001], [4.002, 5.714, 2.001], [-10.005, 7.021, 2.001], [0.0, 5.714, 2.001], [-2.001, 1.308, 2.001], [-8.004, 4.406, 4.002], [-6.003, 8.57, 4.002], [-4.002, 4.406, 4.002], [-6.003, 2.857, 4.002], [-8.004, 10.119, 4.002], [2.001, 2.857, 4.002], [0.0, 4.406, 4.002], [-2.001, 2.857, 4.002], [-8.004, 5.714, 6.003], [-6.003, 7.021, 6.003], [-4.002, 5.714, 6.003], [-2.001, 7.021, 6.003], [4.002, 5.714, 6.003], [-10.005, 7.021, 6.003], [0.0, 5.714, 6.003], [-2.001, 1.308, 6.003], [-8.007, 4.412, 7.949], [-8.05, 10.115, 7.974], [-0.066, 4.473, 8.013], [-4.182, 4.46, 8.225], [-10.155, 8.483, 8.152], [-2.091, 2.748, 8.191], [-6.054, 8.526, 8.199], [-2.162, 8.341, 8.26], [-6.29, 5.84, 8.875], [-11.208, 6.197, 9.36], [1.143, 6.073, 9.44], [-3.524, 4.74, 10.674], [-2.954, 7.858, 11.032], [-6.478, 5.337, 11.195], [-6.104, 8.51, 11.128], [-9.25, 9.114, 11.15], [-0.794, 0.929, 11.165], [-9.592, 5.914, 11.183], [0.019, 7.338, 11.173], [-0.422, 4.094, 11.228], [1.433, 5.325, 12.188], [-4.314, 9.776, 12.247], [-7.452, 10.404, 12.239], [-1.721, 5.984, 12.24], [-7.886, 7.25, 12.266], [-2.129, 2.762, 12.274], [-5.253, 3.43, 12.289], [-4.764, 6.687, 12.282], [0.996, 2.176, 12.334], [-3.452, 4.709, 13.883], [0.1, 7.223, 13.888], [-9.232, 9.162, 13.88], [-9.685, 5.982, 13.885], [-6.108, 8.529, 13.887], [-6.553, 5.354, 13.904], [-0.344, 4.063, 13.901], [-0.795, 0.892, 13.894], [-2.99, 7.891, 13.911], [1.432, 5.343, 15.424], [-4.337, 9.791, 15.421], [-7.899, 7.252, 15.421], [-1.676, 5.974, 15.429], [-7.456, 10.426, 15.424], [-2.125, 2.801, 15.436], [-5.224, 3.439, 15.437], [-4.785, 6.612, 15.437], [0.99, 2.174, 15.441], [-6.122, 8.521, 17.009], [-6.565, 5.345, 17.016], [-3.008, 7.882, 17.022], [-9.233, 9.158, 17.012], [-9.68, 5.983, 17.009], [-0.343, 4.076, 17.023], [-0.786, 0.904, 17.016], [-3.453, 4.708, 17.024], [0.104, 7.25, 17.024], [-7.456, 10.429, 18.598], [-7.902, 7.254, 18.585], [-4.347, 9.787, 18.584], [1.442, 5.354, 18.604], [0.994, 2.18, 18.598], [-1.675, 5.982, 18.604], [-2.121, 2.812, 18.61], [-4.79, 6.611, 18.597], [-5.234, 3.439, 18.605]]}, "structure_relaxed_in_r2scan": {"lattice_angstrom": [[4.002, 5.714, 0.0], [-12.006, 5.714, 0.0], [-6.051, 1.845, 35.568]], "species": ["W", "W", "W", "W", "W", "W", "W", "W", "W", "W", "W", "W", "W", "W", "W", "W", "W", "W", "W", "W", "W", "W", "W", "W", "W", "W", "W", "P", "P", "P", "P", "P", "In", "P", "P", "Ga", "Ga", "Ga", "In", "In", "In", "P", "In", "P", "P", "P", "Ga", "P", "Ga", "P", "Ga", "P", "Ga", "P", "P", "In", "P", "In", "P", "In", "P", "In", "Ga", "P", "Ga", "P", "Ga", "P", "Ga", "P", "P", "In", "P", "In", "P", "In", "P", "In", "Ga", "P", "Ga", "P", "Ga", "P", "Ga", "P", "P", "In", "P", "In", "P", "In", "P", "In", "Ga", "P", "Ga", "P", "Ga", "P", "Ga", "P", "P", "P", "P", "P", "In", "In", "In", "In", "Ga", "Ga", "Ga", "Ga", "P", "P", "P", "P", "P", "P", "P", "P", "W", "W", "W", "W", "W", "W", "W", "W", "W", "W", "W", "W", "W", "W", "W", "W", "W", "W", "W", "W", "W", "W", "W", "W", "W", "W", "W", "W", "W", "W", "W", "W", "W", "W", "W", "W", "W", "W", "W", "W", "W", "W", "W", "W", "W"], "cartesian_positions_angstrom": [[-3.631, 4.159, -15.45], [-6.714, 4.796, -15.446], [-0.525, 3.512, -15.433], [-3.166, 7.338, -15.451], [-6.287, 7.969, -15.431], [-0.066, 6.691, -15.429], [3.05, 6.044, -15.415], [-9.413, 8.588, -15.41], [-9.837, 5.426, -15.418], [-2.31, 2.229, -13.871], [-1.84, 5.406, -13.866], [1.276, 4.77, -13.854], [-7.616, 9.874, -13.851], [-4.481, 9.302, -13.841], [-4.929, 6.085, -13.872], [-8.057, 6.7, -13.822], [-5.418, 2.89, -13.812], [0.79, 1.6, -13.823], [-3.584, 4.087, -12.316], [-0.614, 3.518, -12.304], [-6.246, 7.97, -12.324], [-3.198, 7.273, -12.356], [-6.679, 4.945, -12.286], [0.026, 6.624, -12.274], [-9.472, 8.543, -12.267], [-9.858, 5.5, -12.225], [2.987, 6.065, -12.18], [-7.622, 9.739, -11.302], [-4.363, 9.183, -11.29], [-1.89, 5.5, -11.195], [1.215, 4.64, -11.208], [-2.197, 2.198, -10.918], [-5.36, 2.725, -10.546], [-6.152, 6.8, -10.176], [-9.83, 7.167, -10.177], [-4.329, 5.323, -10.068], [-11.935, 5.986, -9.817], [-8.135, 5.595, -9.797], [-1.904, 2.875, -8.128], [-6.084, 8.448, -8.076], [1.907, 2.983, -7.949], [-0.011, 4.574, -8.117], [-1.964, 8.587, -7.924], [-7.979, 10.149, -7.994], [-3.941, 4.426, -7.908], [-8.073, 4.288, -7.881], [-8.004, 5.714, -6.003], [-6.003, 7.021, -6.003], [-4.002, 5.714, -6.003], [-2.001, 7.021, -6.003], [4.002, 5.714, -6.003], [-10.005, 7.021, -6.003], [0.0, 5.714, -6.003], [-2.001, 1.308, -6.003], [-8.004, 4.406, -4.002], [-6.003, 8.57, -4.002], [-4.002, 4.406, -4.002], [-6.003, 2.857, -4.002], [-8.004, 10.119, -4.002], [2.001, 2.857, -4.002], [0.0, 4.406, -4.002], [-2.001, 2.857, -4.002], [-8.004, 5.714, -2.001], [-6.003, 7.021, -2.001], [-4.002, 5.714, -2.001], [-2.001, 7.021, -2.001], [4.002, 5.714, -2.001], [-10.005, 7.021, -2.001], [0.0, 5.714, -2.001], [-2.001, 1.308, -2.001], [-8.004, 4.406, 0.0], [-6.003, 8.57, 0.0], [-4.002, 4.406, 0.0], [-6.003, 2.857, 0.0], [-8.004, 10.119, 0.0], [2.001, 2.857, 0.0], [0.0, 4.406, 0.0], [-2.001, 2.857, 0.0], [-8.004, 5.714, 2.001], [-6.003, 7.021, 2.001], [-4.002, 5.714, 2.001], [-2.001, 7.021, 2.001], [4.002, 5.714, 2.001], [-10.005, 7.021, 2.001], [0.0, 5.714, 2.001], [-2.001, 1.308, 2.001], [-8.004, 4.406, 4.002], [-6.003, 8.57, 4.002], [-4.002, 4.406, 4.002], [-6.003, 2.857, 4.002], [-8.004, 10.119, 4.002], [2.001, 2.857, 4.002], [0.0, 4.406, 4.002], [-2.001, 2.857, 4.002], [-8.004, 5.714, 6.003], [-6.003, 7.021, 6.003], [-4.002, 5.714, 6.003], [-2.001, 7.021, 6.003], [4.002, 5.714, 6.003], [-10.005, 7.021, 6.003], [0.0, 5.714, 6.003], [-2.001, 1.308, 6.003], [-8.023, 4.387, 7.94], [-8.06, 10.064, 7.949], [-0.111, 4.402, 7.992], [-4.183, 4.502, 8.292], [-10.183, 8.432, 8.173], [-2.12, 2.637, 8.307], [-6.061, 8.478, 8.224], [-2.137, 8.338, 8.262], [-6.328, 5.788, 8.898], [-11.229, 6.092, 9.374], [1.054, 5.882, 9.466], [-3.486, 4.779, 10.685], [-2.949, 7.821, 10.952], [-6.438, 5.339, 11.218], [-6.116, 8.542, 11.075], [-9.233, 9.19, 11.111], [-0.795, 0.956, 11.131], [-9.572, 5.961, 11.148], [0.039, 7.344, 11.127], [-0.426, 4.128, 11.193], [1.444, 5.363, 12.156], [-4.294, 9.771, 12.199], [-7.432, 10.443, 12.192], [-1.702, 6.008, 12.246], [-7.888, 7.301, 12.239], [-2.121, 2.781, 12.25], [-5.254, 3.422, 12.294], [-4.766, 6.749, 12.279], [0.992, 2.228, 12.259], [-3.451, 4.725, 13.852], [0.102, 7.243, 13.853], [-9.218, 9.186, 13.84], [-9.674, 6.023, 13.851], [-6.094, 8.553, 13.857], [-6.552, 5.382, 13.879], [-0.335, 4.08, 13.865], [-0.788, 0.922, 13.854], [-2.993, 7.916, 13.895], [1.442, 5.366, 15.4], [-4.333, 9.822, 15.399], [-7.891, 7.279, 15.401], [-1.678, 5.99, 15.416], [-7.447, 10.454, 15.389], [-2.116, 2.821, 15.411], [-5.222, 3.464, 15.426], [-4.784, 6.633, 15.426], [1.006, 2.192, 15.402], [-6.115, 8.541, 16.982], [-6.556, 5.363, 16.994], [-3.0, 7.903, 16.998], [-9.226, 9.174, 16.97], [-9.669, 6.002, 16.977], [-0.333, 4.092, 16.987], [-0.777, 0.922, 16.977], [-3.443, 4.728, 16.997], [0.109, 7.266, 16.988], [-7.447, 10.446, 18.567], [-7.895, 7.27, 18.567], [-4.34, 9.803, 18.564], [1.451, 5.369, 18.577], [1.002, 2.194, 18.557], [-1.668, 6.0, 18.582], [-2.113, 2.83, 18.573], [-4.786, 6.628, 18.583], [-5.227, 3.46, 18.578]]}}, {"contact_face": "(100)", "contact_strains_percent": [3.5, -2.2], "area_angstrom2": 91.5, "formula": "Ga31In28P62W72", "electron_barrier_eV": 0.78, "hole_barrier_eV": 0.95, "interface_energy_J_per_m2": 1.46, "rough_electron_barriers_at_the_semiconductors_upper_and_lower_faces_from_the_field_in_its_middle_eV": [0.89, 0.68], "k_mesh": [4, 4, 1], "largest_force_eV_per_angstrom": 0.074, "relaxation_settled": true, "thickest_mixed_layer_angstrom": 0.0, "contact_atoms": 72, "contact_atoms_over_3.6_angstrom_from_the_semiconductors": 36, "structure_from_the_learned_potential": {"lattice_angstrom": [[8.004, 5.714, 0.0], [-8.004, 5.714, 0.0], [5.456, -0.681, 42.343]], "species": ["W", "W", "W", "W", "W", "W", "W", "W", "W", "W", "W", "W", "W", "W", "W", "W", "W", "W", "W", "W", "W", "W", "W", "W", "W", "W", "W", "P", "P", "P", "P", "P", "Ga", "Ga", "Ga", "Ga", "In", "In", "In", "In", "P", "P", "P", "P", "P", "P", "Ga", "P", "P", "Ga", "Ga", "Ga", "In", "In", "In", "In", "P", "P", "P", "P", "Ga", "P", "Ga", "P", "Ga", "P", "Ga", "P", "P", "In", "P", "In", "P", "In", "P", "In", "Ga", "P", "Ga", "P", "Ga", "P", "Ga", "P", "P", "In", "P", "In", "P", "In", "P", "In", "Ga", "P", "Ga", "P", "Ga", "P", "Ga", "P", "P", "In", "P", "In", "P", "In", "P", "In", "Ga", "P", "Ga", "P", "Ga", "P", "Ga", "P", "P", "P", "P", "P", "In", "In", "In", "In", "Ga", "Ga", "Ga", "P", "P", "Ga", "P", "P", "In", "P", "P", "P", "In", "In", "In", "Ga", "Ga", "Ga", "P", "P", "P", "P", "P", "P", "W", "W", "W", "W", "W", "W", "W", "W", "W", "W", "W", "W", "W", "W", "W", "W", "W", "W", "W", "W", "W", "W", "W", "W", "W", "W", "W", "W", "W", "W", "W", "W", "W", "W", "W", "W", "W", "W", "W", "W", "W", "W", "W", "W", "W"], "cartesian_positions_angstrom": [[-2.965, 3.666, -18.857], [-1.192, 6.205, -18.858], [1.483, 4.297, -18.855], [5.927, 4.938, -18.848], [-5.638, 5.574, -18.85], [0.584, 8.748, -18.853], [3.261, 6.837, -18.848], [-3.859, 8.112, -18.84], [-0.297, 1.763, -18.838], [2.816, 9.061, -17.324], [-1.64, 8.44, -17.315], [1.927, 2.082, -17.309], [5.479, 7.161, -17.303], [1.027, 6.522, -17.314], [-0.741, 3.98, -17.278], [-3.416, 5.892, -17.276], [3.717, 4.615, -17.257], [0.146, 10.975, -17.256], [1.518, 4.291, -15.746], [-2.962, 3.614, -15.733], [-1.227, 6.261, -15.736], [0.581, 8.712, -15.717], [5.935, 4.958, -15.706], [-5.644, 5.571, -15.709], [3.266, 6.877, -15.691], [-3.86, 8.058, -15.664], [-0.295, 1.792, -15.656], [1.015, 6.468, -14.677], [2.808, 9.097, -14.636], [-1.659, 8.447, -14.575], [1.922, 2.068, -14.531], [5.507, 7.181, -14.478], [-0.706, 4.147, -14.258], [3.729, 4.661, -14.248], [0.149, 10.99, -14.222], [-3.425, 5.728, -14.12], [2.146, 8.837, -12.041], [-2.174, 2.614, -11.999], [-1.922, 8.667, -11.98], [1.971, 2.692, -11.974], [0.061, 10.247, -11.927], [-0.11, 4.117, -11.918], [3.943, 4.293, -11.9], [-3.796, 4.605, -11.916], [1.988, 7.04, -10.19], [-1.949, 7.062, -10.028], [-0.026, 5.682, -10.088], [5.956, 6.92, -9.94], [-5.965, 6.972, -9.928], [3.939, 5.681, -9.979], [0.023, 11.44, -9.906], [-3.926, 5.743, -9.894], [2.006, 8.518, -8.064], [-1.984, 2.864, -8.007], [-1.991, 8.589, -7.995], [1.986, 2.872, -7.985], [0.006, 4.437, -8.033], [3.983, 4.399, -7.985], [-3.996, 4.38, -7.97], [0.025, 10.097, -7.967], [-4.002, 5.714, -6.003], [2.001, 7.021, -6.003], [8.004, 5.714, -6.003], [-2.001, 7.021, -6.003], [0.0, 5.714, -6.003], [6.003, 7.021, -6.003], [4.002, 5.714, -6.003], [-6.003, 7.021, -6.003], [-4.002, 4.406, -4.002], [2.001, 8.57, -4.002], [0.0, 10.119, -4.002], [-2.001, 8.57, -4.002], [0.0, 4.406, -4.002], [-2.001, 2.857, -4.002], [4.002, 4.406, -4.002], [2.001, 2.857, -4.002], [-4.002, 5.714, -2.001], [2.001, 7.021, -2.001], [8.004, 5.714, -2.001], [-2.001, 7.021, -2.001], [0.0, 5.714, -2.001], [6.003, 7.021, -2.001], [4.002, 5.714, -2.001], [-6.003, 7.021, -2.001], [-4.002, 4.406, 0.0], [2.001, 8.57, 0.0], [0.0, 10.119, 0.0], [-2.001, 8.57, 0.0], [0.0, 4.406, 0.0], [-2.001, 2.857, 0.0], [4.002, 4.406, 0.0], [2.001, 2.857, 0.0], [-4.002, 5.714, 2.001], [2.001, 7.021, 2.001], [8.004, 5.714, 2.001], [-2.001, 7.021, 2.001], [0.0, 5.714, 2.001], [6.003, 7.021, 2.001], [4.002, 5.714, 2.001], [-6.003, 7.021, 2.001], [-4.002, 4.406, 4.002], [2.001, 8.57, 4.002], [0.0, 10.119, 4.002], [-2.001, 8.57, 4.002], [0.0, 4.406, 4.002], [-2.001, 2.857, 4.002], [4.002, 4.406, 4.002], [2.001, 2.857, 4.002], [-4.002, 5.714, 6.003], [2.001, 7.021, 6.003], [8.004, 5.714, 6.003], [-2.001, 7.021, 6.003], [0.0, 5.714, 6.003], [6.003, 7.021, 6.003], [4.002, 5.714, 6.003], [-6.003, 7.021, 6.003], [-0.007, 10.095, 7.962], [-0.007, 4.401, 7.974], [3.991, 4.375, 7.984], [-3.992, 4.461, 8.04], [-2.008, 2.884, 7.982], [2.021, 8.59, 7.999], [1.976, 2.815, 8.054], [-2.015, 8.52, 8.051], [4.022, 5.761, 9.911], [-0.061, 5.739, 9.924], [-0.04, 11.24, 10.035], [6.05, 6.981, 9.937], [1.962, 6.964, 9.95], [-4.014, 5.771, 10.074], [-6.063, 6.962, 10.122], [-1.984, 7.114, 10.2], [-1.306, 9.219, 11.707], [0.005, 4.353, 11.847], [-4.216, 4.174, 11.849], [4.294, 4.508, 11.87], [-2.043, 2.82, 11.896], [1.602, 8.522, 11.908], [2.191, 3.012, 11.934], [4.257, 5.479, 14.076], [-0.154, 4.932, 14.137], [-4.553, 4.348, 14.183], [1.599, 7.448, 14.422], [-1.108, 9.328, 14.433], [-1.966, 2.345, 14.465], [-7.276, 6.16, 14.515], [2.491, 3.047, 14.524], [-2.863, 6.725, 14.579], [1.127, 9.66, 15.573], [3.823, 7.728, 15.566], [6.505, 5.821, 15.575], [-0.618, 7.155, 15.593], [2.048, 5.226, 15.624], [0.269, 2.639, 15.625], [-3.27, 8.965, 15.639], [-5.097, 6.528, 15.645], [-2.353, 4.552, 15.663], [4.271, 5.522, 17.167], [-4.623, 4.245, 17.176], [-0.166, 4.888, 17.188], [-7.298, 6.155, 17.202], [1.595, 7.44, 17.21], [-2.841, 6.785, 17.223], [-1.057, 9.331, 17.218], [-1.959, 2.341, 17.219], [2.484, 2.995, 17.243], [3.821, 7.746, 18.744], [6.487, 5.841, 18.747], [1.159, 9.646, 18.751], [-0.618, 7.109, 18.754], [0.262, 2.669, 18.759], [-3.292, 9.016, 18.763], [-5.07, 6.47, 18.764], [2.047, 5.214, 18.761], [-2.403, 4.565, 18.768], [-7.293, 6.156, 20.334], [2.489, 2.984, 20.34], [4.268, 5.524, 20.325], [-4.626, 4.254, 20.33], [-2.847, 6.791, 20.341], [-1.068, 9.333, 20.335], [-1.962, 2.349, 20.334], [-0.179, 4.89, 20.333], [1.601, 7.429, 20.337], [1.155, 9.652, 21.924], [-5.07, 6.475, 21.919], [-3.291, 9.017, 21.92], [3.821, 7.748, 21.912], [-2.404, 4.572, 21.926], [-0.624, 7.113, 21.915], [6.491, 5.84, 21.911], [0.262, 2.668, 21.911], [2.045, 5.206, 21.919]]}, "structure_relaxed_in_r2scan": {"lattice_angstrom": [[8.004, 5.714, 0.0], [-8.004, 5.714, 0.0], [5.466, -0.688, 42.325]], "species": ["W", "W", "W", "W", "W", "W", "W", "W", "W", "W", "W", "W", "W", "W", "W", "W", "W", "W", "W", "W", "W", "W", "W", "W", "W", "W", "W", "P", "P", "P", "P", "P", "Ga", "Ga", "Ga", "Ga", "In", "In", "In", "In", "P", "P", "P", "P", "P", "P", "Ga", "P", "P", "Ga", "Ga", "Ga", "In", "In", "In", "In", "P", "P", "P", "P", "Ga", "P", "Ga", "P", "Ga", "P", "Ga", "P", "P", "In", "P", "In", "P", "In", "P", "In", "Ga", "P", "Ga", "P", "Ga", "P", "Ga", "P", "P", "In", "P", "In", "P", "In", "P", "In", "Ga", "P", "Ga", "P", "Ga", "P", "Ga", "P", "P", "In", "P", "In", "P", "In", "P", "In", "Ga", "P", "Ga", "P", "Ga", "P", "Ga", "P", "P", "P", "P", "P", "In", "In", "In", "In", "Ga", "Ga", "Ga", "P", "P", "Ga", "P", "P", "In", "P", "P", "P", "In", "In", "In", "Ga", "Ga", "Ga", "P", "P", "P", "P", "P", "P", "W", "W", "W", "W", "W", "W", "W", "W", "W", "W", "W", "W", "W", "W", "W", "W", "W", "W", "W", "W", "W", "W", "W", "W", "W", "W", "W", "W", "W", "W", "W", "W", "W", "W", "W", "W", "W", "W", "W", "W", "W", "W", "W", "W", "W"], "cartesian_positions_angstrom": [[-2.963, 3.671, -18.86], [-1.19, 6.208, -18.866], [1.489, 4.307, -18.868], [5.931, 4.939, -18.866], [-5.635, 5.571, -18.865], [0.587, 8.751, -18.85], [3.264, 6.841, -18.855], [-3.855, 8.109, -18.856], [-0.297, 1.768, -18.851], [2.822, 9.064, -17.305], [-1.635, 8.446, -17.291], [1.926, 2.079, -17.299], [5.479, 7.16, -17.282], [1.028, 6.531, -17.282], [-0.727, 3.983, -17.27], [-3.417, 5.896, -17.272], [3.723, 4.612, -17.261], [0.147, 10.97, -17.246], [1.523, 4.271, -15.781], [-2.944, 3.598, -15.755], [-1.235, 6.28, -15.755], [0.583, 8.688, -15.683], [5.937, 4.966, -15.756], [-5.639, 5.589, -15.753], [3.27, 6.892, -15.697], [-3.871, 8.052, -15.706], [-0.295, 1.817, -15.701], [1.048, 6.436, -14.612], [2.807, 9.12, -14.63], [-1.688, 8.457, -14.538], [1.92, 2.057, -14.473], [5.561, 7.182, -14.419], [-0.712, 4.181, -14.239], [3.742, 4.659, -14.25], [0.148, 11.042, -14.212], [-3.384, 5.727, -14.125], [2.124, 8.824, -12.054], [-2.209, 2.596, -11.982], [-1.918, 8.698, -11.97], [1.947, 2.69, -11.967], [0.062, 10.29, -11.954], [-0.138, 4.106, -11.934], [3.923, 4.294, -11.929], [-3.817, 4.616, -11.945], [1.984, 7.034, -10.183], [-1.952, 7.062, -10.041], [-0.031, 5.673, -10.107], [5.945, 6.913, -9.922], [-5.97, 6.974, -9.925], [3.933, 5.669, -9.987], [0.02, 11.449, -9.91], [-3.933, 5.743, -9.912], [2.002, 8.515, -8.071], [-1.99, 2.865, -8.005], [-1.992, 8.58, -8.005], [1.983, 2.872, -7.984], [0.001, 4.437, -8.037], [3.983, 4.393, -7.984], [-4.002, 4.384, -7.979], [0.019, 10.096, -7.973], [-4.002, 5.714, -6.003], [2.001, 7.021, -6.003], [8.004, 5.714, -6.003], [-2.001, 7.021, -6.003], [0.0, 5.714, -6.003], [6.003, 7.021, -6.003], [4.002, 5.714, -6.003], [-6.003, 7.021, -6.003], [-4.002, 4.406, -4.002], [2.001, 8.57, -4.002], [0.0, 10.119, -4.002], [-2.001, 8.57, -4.002], [0.0, 4.406, -4.002], [-2.001, 2.857, -4.002], [4.002, 4.406, -4.002], [2.001, 2.857, -4.002], [-4.002, 5.714, -2.001], [2.001, 7.021, -2.001], [8.004, 5.714, -2.001], [-2.001, 7.021, -2.001], [0.0, 5.714, -2.001], [6.003, 7.021, -2.001], [4.002, 5.714, -2.001], [-6.003, 7.021, -2.001], [-4.002, 4.406, 0.0], [2.001, 8.57, 0.0], [0.0, 10.119, 0.0], [-2.001, 8.57, 0.0], [0.0, 4.406, 0.0], [-2.001, 2.857, 0.0], [4.002, 4.406, 0.0], [2.001, 2.857, 0.0], [-4.002, 5.714, 2.001], [2.001, 7.021, 2.001], [8.004, 5.714, 2.001], [-2.001, 7.021, 2.001], [0.0, 5.714, 2.001], [6.003, 7.021, 2.001], [4.002, 5.714, 2.001], [-6.003, 7.021, 2.001], [-4.002, 4.406, 4.002], [2.001, 8.57, 4.002], [0.0, 10.119, 4.002], [-2.001, 8.57, 4.002], [0.0, 4.406, 4.002], [-2.001, 2.857, 4.002], [4.002, 4.406, 4.002], [2.001, 2.857, 4.002], [-4.002, 5.714, 6.003], [2.001, 7.021, 6.003], [8.004, 5.714, 6.003], [-2.001, 7.021, 6.003], [0.0, 5.714, 6.003], [6.003, 7.021, 6.003], [4.002, 5.714, 6.003], [-6.003, 7.021, 6.003], [-0.018, 10.095, 7.945], [-0.009, 4.399, 7.979], [3.98, 4.372, 7.99], [-4.0, 4.47, 8.044], [-2.02, 2.898, 7.971], [2.015, 8.601, 7.994], [1.97, 2.804, 8.065], [-2.021, 8.516, 8.054], [4.005, 5.762, 9.925], [-0.074, 5.753, 9.927], [-0.102, 11.263, 10.011], [6.011, 7.015, 9.927], [1.954, 6.973, 9.938], [-4.02, 5.773, 10.092], [-6.082, 6.953, 10.129], [-1.991, 7.132, 10.208], [-1.259, 9.287, 11.688], [0.011, 4.375, 11.865], [-4.236, 4.164, 11.871], [4.303, 4.525, 11.902], [-2.041, 2.845, 11.888], [1.615, 8.444, 11.967], [2.192, 3.011, 11.931], [4.295, 5.469, 14.099], [-0.141, 4.923, 14.146], [-4.529, 4.351, 14.19], [1.613, 7.429, 14.422], [-1.104, 9.332, 14.415], [-1.984, 2.342, 14.431], [-7.236, 6.147, 14.441], [2.484, 3.088, 14.525], [-2.848, 6.668, 14.542], [1.131, 9.675, 15.568], [3.821, 7.732, 15.622], [6.536, 5.822, 15.566], [-0.616, 7.168, 15.604], [2.048, 5.228, 15.68], [0.261, 2.62, 15.636], [-3.239, 8.927, 15.65], [-5.107, 6.561, 15.634], [-2.326, 4.536, 15.718], [4.292, 5.507, 17.164], [-4.607, 4.24, 17.171], [-0.152, 4.878, 17.197], [-7.289, 6.156, 17.189], [1.599, 7.439, 17.202], [-2.838, 6.783, 17.219], [-1.044, 9.33, 17.21], [-1.948, 2.327, 17.209], [2.495, 2.999, 17.232], [3.836, 7.743, 18.762], [6.498, 5.836, 18.757], [1.168, 9.65, 18.755], [-0.612, 7.11, 18.76], [0.277, 2.659, 18.769], [-3.277, 9.01, 18.77], [-5.063, 6.466, 18.769], [2.059, 5.211, 18.777], [-2.387, 4.565, 18.783], [-7.285, 6.153, 20.324], [2.502, 2.978, 20.332], [4.28, 5.52, 20.319], [-4.614, 4.252, 20.319], [-2.832, 6.788, 20.329], [-1.055, 9.331, 20.323], [-1.952, 2.349, 20.326], [-0.164, 4.883, 20.325], [1.613, 7.427, 20.326], [1.173, 9.651, 21.911], [-5.058, 6.473, 21.918], [-3.279, 9.016, 21.914], [3.836, 7.744, 21.912], [-2.39, 4.568, 21.921], [-0.612, 7.112, 21.907], [6.5, 5.838, 21.917], [0.276, 2.66, 21.907], [2.056, 5.201, 21.914]]}}, {"contact_face": "(110)", "contact_strains_percent": [2.7, -3.5], "area_angstrom2": 91.5, "formula": "Ga28In28P58W79", "electron_barrier_eV": 0.57, "hole_barrier_eV": 1.16, "interface_energy_J_per_m2": 1.7, "k_mesh": [4, 2, 1], "largest_force_eV_per_angstrom": 0.066, "relaxation_settled": true, "thickest_mixed_layer_angstrom": 0.3, "contact_atoms": 79, "contact_atoms_over_3.6_angstrom_from_the_semiconductors": 52, "structure_from_the_learned_potential": {"lattice_angstrom": [[4.002, 5.714, 0.0], [-12.006, 5.714, 0.0], [4.652, -3.533, 41.971]], "species": ["W", "W", "W", "W", "W", "W", "W", "W", "W", "W", "W", "W", "W", "W", "W", "W", "W", "W", "W", "W", "W", "W", "W", "W", "W", "W", "P", "P", "P", "P", "P", "W", "In", "In", "In", "In", "Ga", "P", "Ga", "P", "P", "Ga", "P", "Ga", "In", "In", "In", "P", "P", "In", "P", "P", "Ga", "P", "Ga", "P", "Ga", "P", "Ga", "P", "P", "In", "P", "In", "P", "In", "P", "In", "Ga", "P", "Ga", "P", "Ga", "P", "Ga", "P", "P", "In", "P", "In", "P", "In", "P", "In", "Ga", "P", "Ga", "P", "Ga", "P", "Ga", "P", "P", "In", "P", "In", "P", "In", "P", "In", "Ga", "P", "Ga", "P", "Ga", "P", "Ga", "P", "P", "P", "P", "P", "In", "In", "In", "In", "Ga", "Ga", "Ga", "Ga", "P", "P", "P", "P", "P", "P", "P", "P", "In", "In", "In", "In", "Ga", "Ga", "Ga", "Ga", "P", "P", "P", "P", "P", "W", "W", "W", "W", "W", "W", "W", "W", "W", "W", "W", "W", "W", "W", "W", "W", "W", "W", "W", "W", "W", "W", "W", "W", "W", "W", "W", "W", "W", "W", "W", "W", "W", "W", "W", "W", "W", "W", "W", "W", "W", "W", "W", "W", "W", "W", "W", "W", "W", "W", "W", "W"], "cartesian_positions_angstrom": [[-3.843, 8.966, -16.796], [-4.446, 6.304, -16.799], [-1.679, 6.74, -16.796], [-6.625, 8.503, -16.782], [-9.358, 8.059, -16.767], [0.494, 4.553, -16.771], [-5.055, 3.676, -16.785], [-0.144, 1.887, -16.757], [1.097, 7.173, -16.75], [-7.226, 5.869, -16.757], [-2.28, 4.106, -16.75], [-9.991, 5.422, -16.733], [-8.747, 10.695, -16.723], [-2.724, 7.902, -14.642], [-5.494, 7.411, -14.629], [1.514, 3.43, -14.594], [-1.241, 2.997, -14.545], [-4.029, 2.564, -14.555], [-0.547, 5.623, -14.527], [-11.02, 6.567, -14.506], [-4.949, 10.012, -14.505], [-6.19, 4.778, -14.499], [-3.435, 5.204, -14.485], [-8.252, 6.937, -14.436], [-7.691, 9.572, -14.409], [2.237, 6.06, -14.374], [-4.055, 6.934, -12.778], [-1.896, 4.486, -12.681], [0.916, 4.841, -12.616], [-8.04, 11.225, -12.593], [-7.785, 5.26, -12.585], [-1.708, 6.869, -12.494], [-9.687, 7.99, -12.241], [-2.675, 1.942, -12.15], [-6.393, 8.505, -12.143], [-4.978, 4.018, -11.997], [-7.989, 11.514, -10.112], [-2.042, 6.856, -10.041], [-7.935, 5.753, -10.089], [-9.954, 7.028, -9.971], [-6.014, 7.147, -9.986], [-4.125, 5.605, -9.972], [-1.99, 1.311, -9.854], [0.03, 5.744, -9.803], [-2.026, 8.51, -8.058], [-9.925, 8.583, -7.978], [-6.001, 8.628, -7.963], [-7.973, 4.419, -8.082], [-7.98, 10.181, -8.079], [-2.049, 2.931, -7.927], [-4.078, 4.395, -7.941], [0.03, 4.33, -7.955], [-8.004, 5.714, -6.003], [-6.003, 7.021, -6.003], [-4.002, 5.714, -6.003], [-2.001, 7.021, -6.003], [4.002, 5.714, -6.003], [-10.005, 7.021, -6.003], [0.0, 5.714, -6.003], [-2.001, 1.308, -6.003], [-8.004, 4.406, -4.002], [-6.003, 8.57, -4.002], [-4.002, 4.406, -4.002], [-6.003, 2.857, -4.002], [-8.004, 10.119, -4.002], [2.001, 2.857, -4.002], [0.0, 4.406, -4.002], [-2.001, 2.857, -4.002], [-8.004, 5.714, -2.001], [-6.003, 7.021, -2.001], [-4.002, 5.714, -2.001], [-2.001, 7.021, -2.001], [4.002, 5.714, -2.001], [-10.005, 7.021, -2.001], [0.0, 5.714, -2.001], [-2.001, 1.308, -2.001], [-8.004, 4.406, 0.0], [-6.003, 8.57, 0.0], [-4.002, 4.406, 0.0], [-6.003, 2.857, 0.0], [-8.004, 10.119, 0.0], [2.001, 2.857, 0.0], [0.0, 4.406, 0.0], [-2.001, 2.857, 0.0], [-8.004, 5.714, 2.001], [-6.003, 7.021, 2.001], [-4.002, 5.714, 2.001], [-2.001, 7.021, 2.001], [4.002, 5.714, 2.001], [-10.005, 7.021, 2.001], [0.0, 5.714, 2.001], [-2.001, 1.308, 2.001], [-8.004, 4.406, 4.002], [-6.003, 8.57, 4.002], [-4.002, 4.406, 4.002], [-6.003, 2.857, 4.002], [-8.004, 10.119, 4.002], [2.001, 2.857, 4.002], [0.0, 4.406, 4.002], [-2.001, 2.857, 4.002], [-8.004, 5.714, 6.003], [-6.003, 7.021, 6.003], [-4.002, 5.714, 6.003], [-2.001, 7.021, 6.003], [4.002, 5.714, 6.003], [-10.005, 7.021, 6.003], [0.0, 5.714, 6.003], [-2.001, 1.308, 6.003], [-0.058, 4.388, 7.978], [-7.989, 10.101, 7.988], [-7.993, 4.405, 7.993], [-3.984, 4.393, 8.004], [-10.031, 8.608, 7.971], [-5.982, 8.566, 7.993], [-1.991, 8.563, 8.02], [-2.022, 2.803, 8.039], [-8.03, 5.788, 9.911], [-7.978, 11.419, 9.956], [-0.089, 5.648, 9.978], [-3.941, 5.695, 9.983], [-10.019, 7.055, 9.974], [-5.955, 6.97, 9.983], [1.947, 6.863, 10.0], [-2.005, 7.069, 10.104], [-0.162, 4.162, 11.804], [-7.933, 10.054, 11.892], [-8.078, 4.555, 11.9], [-3.886, 4.35, 11.957], [-5.928, 8.518, 11.941], [-10.013, 8.612, 11.953], [-2.041, 8.76, 12.019], [-2.096, 2.456, 12.128], [-0.602, 4.85, 13.985], [-3.31, 5.161, 14.069], [-8.205, 5.366, 14.103], [-7.572, 10.562, 14.146], [-5.843, 7.692, 14.345], [0.227, 7.076, 14.356], [-10.006, 7.915, 14.373], [-0.918, 1.574, 14.385], [-2.568, 8.528, 14.503], [-4.106, 7.145, 16.035], [0.272, 2.844, 16.095], [-9.674, 6.275, 16.119], [-6.237, 9.36, 16.145], [-2.52, 2.347, 16.194], [-6.936, 6.673, 16.214], [0.824, 5.428, 16.235], [-8.968, 9.009, 16.233], [-1.972, 4.933, 16.252], [-4.76, 4.503, 16.253], [-1.302, 7.583, 16.265], [3.549, 5.863, 16.304], [-7.484, 4.098, 16.301], [-5.181, 8.251, 18.418], [-10.712, 7.402, 18.427], [-5.789, 5.633, 18.438], [-7.946, 7.823, 18.44], [-3.03, 6.073, 18.457], [-3.652, 3.445, 18.461], [-0.861, 3.878, 18.462], [-1.474, 1.267, 18.475], [-0.232, 6.5, 18.477], [1.913, 4.307, 18.474], [-7.312, 10.472, 18.479], [-8.59, 5.192, 18.483], [-2.43, 8.683, 18.491], [-6.255, 9.359, 20.701], [-9.638, 6.292, 20.702], [3.604, 5.853, 20.708], [-9.023, 8.927, 20.697], [0.213, 2.777, 20.7], [-2.565, 2.341, 20.711], [-1.334, 7.609, 20.718], [0.828, 5.417, 20.705], [-1.951, 4.975, 20.7], [-4.723, 4.531, 20.705], [-7.493, 4.091, 20.706], [-4.111, 7.163, 20.705], [-6.869, 6.73, 20.7], [-7.327, 10.464, 22.962], [-10.716, 7.387, 22.944], [-1.485, 1.239, 22.952], [1.903, 4.314, 22.945], [-0.875, 3.875, 22.952], [-3.649, 3.433, 22.962], [-2.416, 8.704, 22.972], [-0.259, 6.514, 22.962], [-3.03, 6.075, 22.965], [-5.796, 5.628, 22.967], [-8.565, 5.187, 22.966], [-5.179, 8.265, 22.965], [-7.946, 7.823, 22.948]]}, "structure_relaxed_in_r2scan": {"lattice_angstrom": [[4.002, 5.714, 0.0], [-12.006, 5.714, 0.0], [4.642, -3.545, 41.988]], "species": ["W", "W", "W", "W", "W", "W", "W", "W", "W", "W", "W", "W", "W", "W", "W", "W", "W", "W", "W", "W", "W", "W", "W", "W", "W", "W", "P", "P", "P", "P", "P", "W", "In", "In", "In", "In", "Ga", "P", "Ga", "P", "P", "Ga", "P", "Ga", "In", "In", "In", "P", "P", "In", "P", "P", "Ga", "P", "Ga", "P", "Ga", "P", "Ga", "P", "P", "In", "P", "In", "P", "In", "P", "In", "Ga", "P", "Ga", "P", "Ga", "P", "Ga", "P", "P", "In", "P", "In", "P", "In", "P", "In", "Ga", "P", "Ga", "P", "Ga", "P", "Ga", "P", "P", "In", "P", "In", "P", "In", "P", "In", "Ga", "P", "Ga", "P", "Ga", "P", "Ga", "P", "P", "P", "P", "P", "In", "In", "In", "In", "Ga", "Ga", "Ga", "Ga", "P", "P", "P", "P", "P", "P", "P", "P", "In", "In", "In", "In", "Ga", "Ga", "Ga", "Ga", "P", "P", "P", "P", "P", "W", "W", "W", "W", "W", "W", "W", "W", "W", "W", "W", "W", "W", "W", "W", "W", "W", "W", "W", "W", "W", "W", "W", "W", "W", "W", "W", "W", "W", "W", "W", "W", "W", "W", "W", "W", "W", "W", "W", "W", "W", "W", "W", "W", "W", "W", "W", "W", "W", "W", "W", "W"], "cartesian_positions_angstrom": [[-3.834, 8.99, -16.82], [-4.435, 6.333, -16.81], [-1.666, 6.763, -16.806], [-6.618, 8.529, -16.778], [-9.349, 8.088, -16.766], [0.5, 4.571, -16.789], [-5.036, 3.708, -16.788], [-0.146, 1.916, -16.755], [1.1, 7.192, -16.75], [-7.22, 5.893, -16.765], [-2.276, 4.124, -16.754], [-9.982, 5.45, -16.754], [-8.738, 10.726, -16.726], [-2.715, 7.929, -14.672], [-5.467, 7.446, -14.636], [1.523, 3.471, -14.59], [-1.22, 3.024, -14.532], [-4.018, 2.567, -14.541], [-0.585, 5.658, -14.561], [-11.01, 6.589, -14.539], [-4.923, 10.042, -14.538], [-6.157, 4.797, -14.525], [-3.405, 5.237, -14.518], [-8.261, 6.946, -14.451], [-7.667, 9.624, -14.432], [2.216, 6.097, -14.395], [-4.035, 6.992, -12.775], [-2.001, 4.507, -12.649], [0.822, 4.857, -12.646], [-8.061, 11.248, -12.622], [-7.727, 5.287, -12.611], [-1.683, 6.913, -12.497], [-9.774, 7.927, -12.263], [-2.611, 1.962, -12.131], [-6.486, 8.464, -12.176], [-4.982, 3.998, -12.002], [-7.997, 11.514, -10.121], [-2.046, 6.815, -10.047], [-7.923, 5.743, -10.098], [-9.952, 7.012, -9.984], [-6.031, 7.178, -10.013], [-4.148, 5.578, -9.994], [-2.022, 1.281, -9.844], [0.004, 5.727, -9.738], [-2.037, 8.482, -8.085], [-9.915, 8.568, -7.99], [-6.004, 8.629, -7.974], [-7.973, 4.416, -8.064], [-7.987, 10.179, -8.067], [-2.081, 2.926, -7.934], [-4.103, 4.391, -7.927], [0.023, 4.29, -7.914], [-8.004, 5.714, -6.003], [-6.003, 7.021, -6.003], [-4.002, 5.714, -6.003], [-2.001, 7.021, -6.003], [4.002, 5.714, -6.003], [-10.005, 7.021, -6.003], [0.0, 5.714, -6.003], [-2.001, 1.308, -6.003], [-8.004, 4.406, -4.002], [-6.003, 8.57, -4.002], [-4.002, 4.406, -4.002], [-6.003, 2.857, -4.002], [-8.004, 10.119, -4.002], [2.001, 2.857, -4.002], [0.0, 4.406, -4.002], [-2.001, 2.857, -4.002], [-8.004, 5.714, -2.001], [-6.003, 7.021, -2.001], [-4.002, 5.714, -2.001], [-2.001, 7.021, -2.001], [4.002, 5.714, -2.001], [-10.005, 7.021, -2.001], [0.0, 5.714, -2.001], [-2.001, 1.308, -2.001], [-8.004, 4.406, 0.0], [-6.003, 8.57, 0.0], [-4.002, 4.406, 0.0], [-6.003, 2.857, 0.0], [-8.004, 10.119, 0.0], [2.001, 2.857, 0.0], [0.0, 4.406, 0.0], [-2.001, 2.857, 0.0], [-8.004, 5.714, 2.001], [-6.003, 7.021, 2.001], [-4.002, 5.714, 2.001], [-2.001, 7.021, 2.001], [4.002, 5.714, 2.001], [-10.005, 7.021, 2.001], [0.0, 5.714, 2.001], [-2.001, 1.308, 2.001], [-8.004, 4.406, 4.002], [-6.003, 8.57, 4.002], [-4.002, 4.406, 4.002], [-6.003, 2.857, 4.002], [-8.004, 10.119, 4.002], [2.001, 2.857, 4.002], [0.0, 4.406, 4.002], [-2.001, 2.857, 4.002], [-8.004, 5.714, 6.003], [-6.003, 7.021, 6.003], [-4.002, 5.714, 6.003], [-2.001, 7.021, 6.003], [4.002, 5.714, 6.003], [-10.005, 7.021, 6.003], [0.0, 5.714, 6.003], [-2.001, 1.308, 6.003], [-0.043, 4.395, 7.978], [-7.979, 10.098, 7.982], [-7.99, 4.406, 7.988], [-3.974, 4.393, 7.998], [-10.022, 8.603, 7.986], [-5.974, 8.554, 8.012], [-1.987, 8.565, 8.028], [-2.01, 2.804, 8.044], [-8.025, 5.774, 9.926], [-7.957, 11.404, 9.964], [-0.076, 5.663, 9.984], [-3.921, 5.683, 9.996], [-10.011, 7.053, 9.976], [-5.945, 6.95, 9.981], [1.975, 6.865, 9.986], [-1.994, 7.078, 10.093], [-0.106, 4.209, 11.833], [-7.907, 10.045, 11.903], [-8.073, 4.555, 11.919], [-3.858, 4.342, 11.967], [-5.901, 8.494, 11.947], [-9.983, 8.613, 11.959], [-2.026, 8.766, 12.025], [-2.022, 2.512, 12.081], [-0.556, 4.807, 14.036], [-3.296, 5.185, 14.091], [-8.264, 5.33, 14.14], [-7.586, 10.497, 14.172], [-5.852, 7.695, 14.368], [0.144, 7.138, 14.385], [-10.02, 7.931, 14.386], [-1.019, 1.577, 14.373], [-2.593, 8.496, 14.487], [-4.134, 7.141, 16.077], [0.238, 2.856, 16.099], [-9.661, 6.313, 16.14], [-6.257, 9.352, 16.153], [-2.542, 2.373, 16.226], [-6.946, 6.673, 16.235], [0.828, 5.454, 16.231], [-8.967, 9.009, 16.232], [-1.979, 4.96, 16.283], [-4.746, 4.528, 16.259], [-1.324, 7.603, 16.296], [3.55, 5.895, 16.289], [-7.471, 4.084, 16.298], [-5.195, 8.261, 18.423], [-10.71, 7.415, 18.42], [-5.799, 5.637, 18.45], [-7.953, 7.836, 18.448], [-3.04, 6.083, 18.47], [-3.662, 3.451, 18.472], [-0.863, 3.888, 18.462], [-1.48, 1.274, 18.471], [-0.238, 6.517, 18.482], [1.901, 4.323, 18.463], [-7.315, 10.487, 18.464], [-8.596, 5.195, 18.478], [-2.436, 8.698, 18.492], [-6.264, 9.374, 20.712], [-9.644, 6.302, 20.706], [3.603, 5.866, 20.706], [-9.021, 8.946, 20.694], [0.21, 2.788, 20.703], [-2.567, 2.351, 20.721], [-1.34, 7.619, 20.728], [0.827, 5.426, 20.711], [-1.948, 4.99, 20.708], [-4.732, 4.542, 20.719], [-7.499, 4.106, 20.716], [-4.116, 7.177, 20.72], [-6.877, 6.743, 20.708], [-7.328, 10.474, 22.964], [-10.717, 7.403, 22.942], [-1.483, 1.252, 22.953], [1.903, 4.333, 22.945], [-0.882, 3.886, 22.952], [-3.646, 3.45, 22.965], [-2.418, 8.719, 22.984], [-0.262, 6.526, 22.967], [-3.032, 6.085, 22.968], [-5.8, 5.639, 22.977], [-8.566, 5.199, 22.968], [-5.18, 8.279, 22.971], [-7.952, 7.832, 22.953]]}}, {"contact_face": "(110)", "contact_strains_percent": [4.1, 3.1], "area_angstrom2": 45.7, "formula": "Ga16In14P32W42", "electron_barrier_eV": 0.42, "hole_barrier_eV": 1.31, "interface_energy_J_per_m2": 1.59, "k_mesh": [6, 4, 1], "largest_force_eV_per_angstrom": 0.073, "relaxation_settled": true, "thickest_mixed_layer_angstrom": 0.0, "contact_atoms": 42, "contact_atoms_over_3.6_angstrom_from_the_semiconductors": 30, "structure_from_the_learned_potential": {"lattice_angstrom": [[0.0, 5.714, 0.0], [-8.004, 0.0, 0.0], [1.313, -0.979, 45.524]], "species": ["W", "W", "W", "W", "W", "W", "W", "W", "W", "W", "W", "W", "P", "P", "P", "Ga", "Ga", "In", "In", "P", "P", "P", "P", "Ga", "Ga", "In", "In", "P", "P", "Ga", "P", "Ga", "P", "P", "In", "P", "In", "Ga", "P", "Ga", "P", "P", "In", "P", "In", "Ga", "P", "Ga", "P", "P", "In", "P", "In", "Ga", "P", "Ga", "P", "P", "P", "In", "In", "Ga", "Ga", "P", "P", "P", "P", "In", "In", "Ga", "Ga", "P", "P", "P", "W", "W", "W", "W", "W", "W", "W", "W", "W", "W", "W", "W", "W", "W", "W", "W", "W", "W", "W", "W", "W", "W", "W", "W", "W", "W", "W", "W", "W", "W"], "cartesian_positions_angstrom": [[-1.758, 3.02, -18.411], [-4.427, 4.969, -18.405], [-7.086, 1.135, -18.404], [-1.769, 5.915, -18.41], [-7.062, 3.984, -18.407], [-4.445, 2.096, -18.37], [-0.45, 4.91, -16.355], [-5.722, 3.11, -16.236], [-3.065, 3.947, -16.234], [-3.12, 1.079, -16.22], [-0.371, 2.123, -16.169], [-5.795, 5.907, -16.122], [-2.115, 2.474, -14.524], [-1.932, 5.477, -14.517], [-6.628, 1.879, -14.352], [-4.385, 4.971, -14.167], [-7.368, 5.233, -14.009], [-1.981, 2.946, -12.036], [-6.016, 2.71, -11.965], [-4.086, 4.344, -11.922], [-7.894, 4.394, -11.875], [-1.991, 1.299, -10.096], [-5.993, 1.265, -9.943], [-4.006, 5.705, -9.976], [-7.99, 5.721, -9.932], [-2.003, 2.815, -8.03], [-5.993, 2.883, -7.982], [-3.974, 4.399, -8.001], [-0.018, 4.388, -7.986], [-4.002, 0.0, -6.003], [-6.003, 1.308, -6.003], [0.0, 0.0, -6.003], [-2.001, 1.308, -6.003], [-4.002, 4.406, -4.002], [-6.003, 2.857, -4.002], [0.0, 4.406, -4.002], [-2.001, 2.857, -4.002], [-4.002, 0.0, -2.001], [-6.003, 1.308, -2.001], [0.0, 0.0, -2.001], [-2.001, 1.308, -2.001], [-4.002, 4.406, 0.0], [-6.003, 2.857, 0.0], [0.0, 4.406, 0.0], [-2.001, 2.857, 0.0], [-4.002, 0.0, 2.001], [-6.003, 1.308, 2.001], [0.0, 0.0, 2.001], [-2.001, 1.308, 2.001], [-4.002, 4.406, 4.002], [-6.003, 2.857, 4.002], [0.0, 4.406, 4.002], [-2.001, 2.857, 4.002], [-4.002, 0.0, 6.003], [-6.003, 1.308, 6.003], [0.0, 0.0, 6.003], [-2.001, 1.308, 6.003], [-4.028, 4.386, 7.985], [-7.983, 4.399, 8.001], [-1.998, 2.882, 7.983], [-6.013, 2.813, 8.031], [-4.001, 5.717, 9.93], [-0.018, 5.701, 9.977], [-2.005, 1.261, 9.94], [-6.007, 1.293, 10.095], [-3.908, 4.381, 11.869], [-0.1, 4.329, 11.917], [-2.031, 2.695, 11.969], [-5.999, 2.936, 12.037], [-3.386, 5.219, 14.004], [-0.402, 4.956, 14.164], [-2.649, 1.864, 14.355], [-5.955, 5.461, 14.516], [-6.126, 2.463, 14.528], [-1.816, 5.888, 16.121], [-4.391, 2.102, 16.178], [-7.139, 1.059, 16.22], [-7.085, 3.928, 16.234], [-1.737, 3.087, 16.241], [-4.47, 4.892, 16.355], [-0.46, 2.074, 18.374], [-5.788, 5.894, 18.412], [-3.077, 3.964, 18.41], [-3.1, 1.114, 18.408], [-0.442, 4.949, 18.407], [-5.778, 3.0, 18.414], [-4.44, 4.919, 20.593], [-4.439, 2.065, 20.577], [-7.113, 1.121, 20.586], [-1.775, 5.881, 20.568], [-7.109, 3.973, 20.57], [-1.77, 3.02, 20.576], [-5.776, 5.877, 22.761], [-5.776, 3.019, 22.768], [-0.44, 2.065, 22.758], [-3.107, 1.116, 22.768], [-0.442, 4.922, 22.765], [-3.109, 3.972, 22.763], [-7.109, 1.11, 24.949], [-7.11, 3.964, 24.934], [-1.775, 3.018, 24.958], [-4.44, 2.064, 24.952], [-1.778, 5.88, 24.941], [-4.445, 4.926, 24.96]]}, "structure_relaxed_in_r2scan": {"lattice_angstrom": [[0.0, 5.714, 0.0], [-8.004, 0.0, 0.0], [1.319, -0.996, 45.506]], "species": ["W", "W", "W", "W", "W", "W", "W", "W", "W", "W", "W", "W", "P", "P", "P", "Ga", "Ga", "In", "In", "P", "P", "P", "P", "Ga", "Ga", "In", "In", "P", "P", "Ga", "P", "Ga", "P", "P", "In", "P", "In", "Ga", "P", "Ga", "P", "P", "In", "P", "In", "Ga", "P", "Ga", "P", "P", "In", "P", "In", "Ga", "P", "Ga", "P", "P", "P", "In", "In", "Ga", "Ga", "P", "P", "P", "P", "In", "In", "Ga", "Ga", "P", "P", "P", "W", "W", "W", "W", "W", "W", "W", "W", "W", "W", "W", "W", "W", "W", "W", "W", "W", "W", "W", "W", "W", "W", "W", "W", "W", "W", "W", "W", "W", "W"], "cartesian_positions_angstrom": [[-1.752, 3.068, -18.398], [-4.426, 4.996, -18.389], [-7.084, 1.18, -18.38], [-1.756, 5.964, -18.404], [-7.063, 4.023, -18.389], [-4.437, 2.13, -18.35], [-0.453, 4.975, -16.342], [-5.72, 3.154, -16.229], [-3.064, 3.941, -16.21], [-3.114, 1.052, -16.231], [-0.403, 2.22, -16.131], [-5.791, 5.985, -16.132], [-2.19, 2.427, -14.508], [-1.918, 5.454, -14.487], [-6.634, 1.912, -14.356], [-4.416, 4.952, -14.189], [-7.301, 5.136, -14.055], [-1.992, 2.957, -12.048], [-6.01, 2.692, -11.964], [-4.1, 4.352, -11.93], [-7.884, 4.374, -11.897], [-1.996, 1.297, -10.101], [-5.992, 1.257, -9.934], [-4.005, 5.695, -9.986], [-7.989, 5.711, -9.96], [-2.002, 2.81, -8.045], [-5.997, 2.886, -7.995], [-3.974, 4.396, -7.992], [-0.022, 4.39, -7.986], [-4.002, 0.0, -6.003], [-6.003, 1.308, -6.003], [0.0, 0.0, -6.003], [-2.001, 1.308, -6.003], [-4.002, 4.406, -4.002], [-6.003, 2.857, -4.002], [0.0, 4.406, -4.002], [-2.001, 2.857, -4.002], [-4.002, 0.0, -2.001], [-6.003, 1.308, -2.001], [0.0, 0.0, -2.001], [-2.001, 1.308, -2.001], [-4.002, 4.406, 0.0], [-6.003, 2.857, 0.0], [0.0, 4.406, 0.0], [-2.001, 2.857, 0.0], [-4.002, 0.0, 2.001], [-6.003, 1.308, 2.001], [0.0, 0.0, 2.001], [-2.001, 1.308, 2.001], [-4.002, 4.406, 4.002], [-6.003, 2.857, 4.002], [0.0, 4.406, 4.002], [-2.001, 2.857, 4.002], [-4.002, 0.0, 6.003], [-6.003, 1.308, 6.003], [0.0, 0.0, 6.003], [-2.001, 1.308, 6.003], [-4.029, 4.387, 7.986], [-7.981, 4.394, 7.994], [-2.0, 2.882, 7.998], [-6.009, 2.807, 8.048], [-3.995, 5.703, 9.963], [-0.01, 5.691, 9.989], [-1.998, 1.252, 9.939], [-6.004, 1.292, 10.103], [-3.895, 4.366, 11.902], [-0.11, 4.346, 11.934], [-2.02, 2.685, 11.972], [-6.008, 2.948, 12.054], [-3.325, 5.145, 14.057], [-0.428, 4.924, 14.198], [-2.643, 1.88, 14.358], [-5.934, 5.425, 14.494], [-6.215, 2.396, 14.512], [-1.806, 5.941, 16.141], [-4.424, 2.156, 16.137], [-7.137, 1.024, 16.24], [-7.078, 3.907, 16.216], [-1.74, 3.118, 16.235], [-4.474, 4.935, 16.352], [-0.453, 2.094, 18.358], [-5.775, 5.919, 18.41], [-3.081, 3.976, 18.394], [-3.099, 1.143, 18.388], [-0.441, 4.955, 18.393], [-5.771, 3.026, 18.403], [-4.433, 4.946, 20.589], [-4.431, 2.089, 20.573], [-7.111, 1.144, 20.584], [-1.772, 5.898, 20.556], [-7.1, 3.998, 20.562], [-1.768, 3.044, 20.575], [-5.767, 5.904, 22.756], [-5.769, 3.042, 22.765], [-0.437, 2.084, 22.746], [-3.1, 1.144, 22.759], [-0.435, 4.945, 22.759], [-3.1, 3.996, 22.752], [-7.101, 1.139, 24.942], [-7.103, 3.991, 24.924], [-1.763, 3.044, 24.952], [-4.432, 2.089, 24.938], [-1.772, 5.904, 24.929], [-4.436, 4.95, 24.955]]}}], "notes_on_the_results": {"notes": ["in cells 1 and 4 the two interfaces together are rich in the semiconductor's anions, as the search could choose among a face's endings and add atoms; a real contact with fewer to draw on could have another barrier", "the search could add or remove atoms at the chemical potentials given, as if from a reservoir, and the interface energy includes what that gained; had the two crystals been their only source, with pure elements left over or the alloy's proportions shifted, the same cells would give 1.68 J/m², or less if those elements reacted in turn"]}, "run_times": ["structure search with the learned potential PET-MAD, 5 runs (104 to 202 atoms): 465 to 1,007 s each on 16 vCPUs (AMD EPYC).", "r²SCAN relaxation in our DFT code, 4 runs (104 to 193 atoms): 146 to 825 s each on 16 vCPUs (AMD EPYC, Intel Xeon).", "r²SCAN single point in our DFT code (167 atoms): 1,062 s on 16 vCPUs (Intel Xeon).", "r²SCAN single point in our DFT code, 2 runs (193 atoms): 171 to 293 s each on 60 vCPUs (AMD EPYC, Intel Xeon).", "r²SCAN single point in our DFT code (104 atoms): 392 s on 16 vCPUs (Intel Xeon)."]}